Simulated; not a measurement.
{"formula": "MnRuSb6", "space_group": "C2/m", "property": "band gap", "method": {"name": "HSE06, without phonons or spin–orbit coupling", "program": "dft", "known_error": "In our tests HSE06 closed several narrow gaps, of up to 0.3 eV, and an optical one of 0.75 eV. A zero can also be false where the real crystal has a lower symmetry."}, "notes": ["The run keeps the crystal's symmetry, so it could miss a gap that needs orbitals or charges to order.", "The remaining notes are on the crystal's structure and ground state.", "r²SCAN+rVV10 can give a metal moments that are too large, or that the real one lacks, and can choose the wrong order."], "caution": "The crystal's structure or ground state is in some doubt; see the notes after the results.", "values": {"band_gap_eV": 0.0}, "structure": {"cell": {"a": 13.234, "b": 9.343, "c": 9.386, "beta": 134.84}, "sites": [["Mn", "4e", 0.25, 0.25, 0], ["Ru", "4f", 0.25, 0.25, 0.5], ["Sb", "4i", 0.1518, 0, 0.8012], ["Sb", "4i", 0.1539, 0, 0.484], ["Sb", "8j", 0.0063, 0.3408, 0.1591], ["Sb", "8j", 0.1585, 0.3464, 0.6531]], "relaxed_in": "r²SCAN+rVV10", "starting_structure": "a calculated one from the Alexandria database"}, "ground_state": {"method": "r²SCAN+rVV10", "program": "dft", "energy_above_hull_meV_per_atom": 15, "band_gap_eV": 0.0, "band_gap_with_spin_orbit_eV": 0.0, "magnetic_order": "ferromagnetic", "kind_of_order_is_decided_in_this_method": false}, "notes_on_the_results": {"notes": ["Neither spin has a gap at the Fermi level in HSE06.", "The remaining notes are on the crystal's structure and ground state.", "The magnetic order is undecided, since the lowest states are too close to rank with confidence."]}, "run_times": {"this_property": ["HSE06 single point with band energies (16 atoms, 32 k-points, bands at 3 k-points, spin-polarised): 2.0 min on 16 vCPUs (AMD EPYC).", "HSE06 single point (16 atoms, 32 k-points, spin-polarised): 71 s on 16 vCPUs (AMD EPYC).", "Together these used 52 vCPU-minutes."]}}